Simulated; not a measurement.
{"formula": "La3Rh2PdIn3", "space_group": "P-62m", "property": "optical response and colour of a metal", "method": {"name": "r²SCAN", "program": "dft", "known_error": "In our tests on 21 metals, its reflectance near 633 nm missed the measured one by 4 percentage points in the median, but by 19 to 28 in copper, TiN and AuAl₂, and in an earlier test by 38 in VN."}, "notes": ["The spectrum is that of independent particles, without local fields or spin–orbit coupling. The free electrons' damping isn't calculated, but taken as 0.1 eV. The transitions between bands are smeared by 0.1 eV, and their lifetimes, which would smooth peaks and dips, are left out.", "A reflectance is a flat surface's at normal incidence, and the colour is that of its mirror reflection in daylight. They and ε are means over polarisations. The film is free-standing and has that mean ε, and the sunlight is AM1.5G. The sphere is far smaller than the wavelength, and a value for a range is a mean over photon energy.", "r²SCAN misplaces the f levels of La, so the transitions from or to them are unreliable.", "The lowest plasmon is taken as the first energy at which ε₁ rises through zero with an ε₂ under 2, or under 5 if that zero is sharp. The strongest peak of energy loss can lie far higher. Over 8 eV ε₁ often grazes zero, so the plasmon can be many eV wide, and another zero could have counted. Its energy hasn't been tested against measurement."], "values": {"unscreened_plasma_energy_of_free_electrons_eV": 3.32, "least_unscreened_plasma_energy_over_polarisations_eV": 2.56, "polarisation_of_plasmon_and_onset": "along c", "lowest_plasmon_eV": 11.99, "interband_onset_eV": null, "reflectance_percent": {"450 nm": 51, "550 nm": 52, "633 nm": 54, "650 nm": 54}, "permittivity_at_633_nm": {"ε1": -0.5, "ε2": 20}, "interband_ε2": {"0.5 eV": 90, "0.75 eV": 44, "1 eV": 27, "1.25 eV": 19, "1.5 eV": 24, "2 eV": 19, "3 eV": 12, "5 eV": 7.7}, "plasmonic_quality_−ε1/ε2_at_633_nm": 0.03, "colour_CIELAB": {"L*": 77, "a*": 1, "b*": 1, "C*": 2}, "sunlight_absorbed_by_an_opaque_piece_percent": 43, "daylight_through_a_10_nm_film_percent": 26, "width_of_hyperbolic_range_eV": 0.0, "absorption_of_a_small_sphere_in_water_um2_per_um3": {"400 to 700 nm": 16, "700 to 1350 nm": 6.3}, "mean_interband_ε2_from_800_to_2500_nm": 35}, "structure": {"cell": {"a": 7.673, "c": 4.146}, "sites": [["La", "3f", 0.4176, 0, 0], ["Rh", "2d", "1/3", "2/3", 0.5], ["Pd", "1a", 0, 0, 0], ["In", "3g", 0.7532, 0, 0.5]], "relaxed_in": "r²SCAN", "starting_structure": "a calculated one from the Open Quantum Materials Database"}, "ground_state": {"method": "r²SCAN", "program": "dft", "energy_above_hull_meV_per_atom": 6, "magnetic_order": "none"}, "notes_on_the_results": {"notes": ["The free electrons' plasma energy is 3.32 eV (2.6 across c and 4.5 along c). The plasmon is given for light polarised along c, where the crystal conducts best. That polarisation's ε₁ first rises through zero at 1.20 eV, but with an ε₂ of 13 that is too damped to count as a plasmon. The lowest zero that is sharp, or has little loss, is the plasmon at 11.99 eV.", "For light polarised along c, the ε₂ of the transitions between bands is already over 1 at 0.3 eV, the lowest energy that is looked at, so no onset is given. A clear window, in which it stays under 1 just above the plasmon, is looked for only where the plasmon lies under 5 eV.", "At 633 nm, by axis, ε is −1.7 + 21i across c and 1.9 + 18i along c. Depending on the polarisation, it reflects 56% across c and 50% along c, a contrast of 5 points by the unrounded values.", "The absorption of a small sphere of it in water has no strong, clear peak between 0.5 and 5 eV, but rises to 69 μm² per μm³ by 5 eV. The sphere's plasmon needs ε₁ near −3.5 and a small ε₂.", "From 1.88 eV to 2.48 eV, ε₁ is negative for one polarisation and positive for another, and that is the widest of several such stretches. But to count as hyperbolic it has to be larger in size than ε₂ in both, and no such range is 0.05 eV wide. Within that stretch it comes nearest at 2.08 eV, where ε is −2.6 + 18i across c and 2.6 + 18i along c."]}, "run_times": {"this_property": ["r²SCAN single point with independent-particle optics (9 atoms, 396 k-points, 175 bands, k·p interpolation between the k-points): 1.9 min on 4 vCPUs (AMD EPYC)."]}}